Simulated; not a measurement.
{"formula": "BaAgTaS4", "space_group": "P2_1/m", "property": "Bader charges", "method": {"name": "r²SCAN+rVV10, with Bader's analysis of the density", "program": "our DFT code", "known_error": "In our tests on over 100 crystals, our DFT code's and VASP's mean charges of an element differed by 0.01 e in the median, and by about 0.3 e at most, in perchlorates, where our DFT code's match a calculation with all the electrons."}, "notes": ["Sites are numbered by element in the order of the structure's list, and are given only where an element's atoms differ by 0.05 e or more.", "A Bader charge is not an oxidation state: in a salt it's usually smaller, and in an alloy it also counts how the atoms share the space.", "Our own script averages the atoms' charges, and gives any maximum of the density on a bond between two like atoms of a non-metal or metalloid to those atoms.", "The values leave out spin–orbit coupling.", "The remaining notes are on the crystal's structure and ground state.", "r²SCAN+rVV10 puts Cu's and Ag's filled d levels too high, so such a compound's gap is typically 0.6 to 1.1 eV too narrow, and can close."], "structure": {"cell": {"a": 6.109, "b": 7.137, "c": 8.509, "beta": 104.92}, "sites": [["Ag", "2e", 0.2174, 0.25, 0.3802], ["Ba", "2e", 0.2552, 0.25, 0.92], ["Ta", "2e", 0.7017, 0.25, 0.3144], ["S", "2e", 0.8604, 0.25, 0.0973], ["S", "2e", 0.9543, 0.25, 0.5619], ["S", "4f", 0.4649, -0.0007, 0.2714]], "relaxed_in": "r²SCAN+rVV10", "starting_structure": "a calculated one from the Alexandria database"}, "values": {"mean_charges_e": {"Ag": 0.44, "Ba": 1.53, "Ta": 2.04, "S": -1.0}, "charges_of_unlike_sites_e": {"S1": -1.1, "S2": -0.94, "S3": -0.98}, "mean_basin_volumes_Å3": {"Ag": 20.5, "Ba": 27.1, "Ta": 13.7, "S": 29.5}}, "ground_state": {"method": "r²SCAN+rVV10", "program": "our DFT code", "energy_above_hull_meV_per_atom": 68, "magnetic_order": "none"}, "run_times": {"this_property": ["Our DFT code, r²SCAN+rVV10 single point with Bader charges (14 atoms, 120 k-points): 17 s on 16 vCPUs (AMD EPYC)."]}}